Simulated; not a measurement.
{"material": "amorphous Ge₂₃Sb₁₂Te₅₆Se₉", "family": "infrared chalcogenide glasses", "design": {"base": "Te", "second": "Sb", "second_percent": 12, "third": "Ge", "third_percent": 23, "fourth": "Se", "fourth_percent": 9}, "nominal_atomic_percent": {"Ge": 23.0, "Sb": 12.0, "Se": 9.0, "Te": 56.0}, "method": "One cell of this glass, which learned potentials quenched from the melt and DFT then relaxed. One cell's values scatter about the glass's. The melts were cooled under a load, which was chosen to bring six trial glasses near their measured densities. So fast a quench leaves more disorder than a real glass has, and the composition may really crystallise or unmix. VASP then calculated the cells in r²SCAN+rVV10 at one k-point, without spin. A cell counts as relaxed if no force is over 0.15 eV/Å. A learned potential proposes how the ions follow a strain or a field, and directions in which it slides are pinned. That can leave one cell's modulus a fifth too high. The moduli are Voigt's averages, an upper bound. Neighbours are counted within 0.4 Å of the sum of their covalent radii but not across four-membered rings, and their means are over the atoms. The mean bond length averages each kind of bond's median. The formation energy is from the elements' crystals and molecules, whose runs had their own cutoff and k-meshes, with no correction. The electrons' responses are plain r²SCAN's. The spectrum is of independent electrons on a finer mesh, with the empty bands raised by HSE06's shift. Tauc's line is fitted where α is 100,000 to 400,000 per cm. The index is at 1550 nm, from that spectrum alone. The index leaves out the defects' absorption, below the Tauc gap or under 0.25 eV in r²SCAN. A nearly gapless cell's index can be a fifth from the others'.", "check_against_measurements": {"summary": "Against measurements on chalcogenide films and glasses, this method's mean error, and its root-mean-square error in a change, were: density 3% low and 4% (32 cases, and 1 with no value); Young's modulus 14% low and 20% (32 cases); index 7% high and 11% (18 cases); dielectric constant κ 4% high and 24% (8 cases, and 2 with no value); Tauc gap 22% low and 29% (27 cases). Over amorphous materials of all sorts, they were 1% high and 2% for 50 bond lengths, and 1% high and 13% for 53 coordination numbers. Between like materials the Tauc gap did no better than predicting no change. There were too few cases to judge dielectric constant κ. No formation energy or thermal conductivity was compared.", "properties": {"density": {"bar": "met", "least_change_taken_as_resolved": "10%"}, "Young's modulus": {"bar": "missed, with an error in a change of 20%, against a bar of 13% and 44% for predicting no change", "least_change_taken_as_resolved": "22%"}, "refractive index": {"bar": "missed, with an error in a change of 11%, against a bar of 3.5% and 22% for predicting no change", "least_change_taken_as_resolved": "13%"}, "mean bond length": {"bar": "missed, with an error in a change of 2.7% among films, against a bar of 2% and 22% for predicting no change", "least_change_taken_as_resolved": "4%"}, "mean coordination number": {"bar": "missed, with an error in a change of 13% (15% among films), against a bar of 10% and 69% for predicting no change", "least_change_taken_as_resolved": "17%"}}, "failed": {"Tauc gap, between like materials": "an error in a change of 29%, against a bar of 9% and 24% for predicting no change"}}, "atoms_in_the_cell": {"Ge": 23, "Sb": 12, "Se": 9, "Te": 56}, "density_g_per_cm3": 5.347, "youngs_modulus_gpa": 19.913, "mean_coordination": 2.7, "mean_bond_length_angstrom": 2.716, "formation_energy_ev_per_atom": 0.009, "bulk_modulus_gpa": 16.853, "shear_modulus_gpa": 7.641, "failures": [], "structure_from_the_learned_potential": {"cubic_cell_side_angstrom": 14.898, "positions_angstrom": {"Ge": [[1.479, 10.975, 11.748], [7.958, 8.435, 0.857], [0.346, 9.469, 3.034], [2.262, 6.675, 9.191], [8.378, 0.615, 13.024], [1.649, 5.333, 12.254], [13.314, 9.713, 9.385], [3.089, 12.152, 4.118], [13.862, 5.436, 1.868], [3.9, 2.495, 8.879], [3.009, 7.993, 5.805], [10.905, 8.232, 6.243], [7.557, 1.175, 8.656], [12.84, 0.789, 7.074], [9.698, 9.021, 8.244], [5.247, 1.558, 13.993], [8.027, 4.136, 6.376], [14.191, 13.521, 3.915], [14.011, 2.023, 1.793], [6.761, 11.878, 3.638], [4.681, 3.145, 6.599], [11.888, 12.373, 12.355], [11.534, 11.417, 5.464]], "Sb": [[9.76, 13.819, 4.5], [12.65, 5.535, 11.567], [1.663, 13.318, 8.906], [5.662, 4.841, 2.404], [10.638, 9.326, 13.391], [9.678, 5.82, 2.302], [6.344, 7.202, 9.292], [14.516, 3.441, 8.551], [1.745, 0.617, 5.891], [10.605, 2.69, 9.617], [4.039, 8.822, 1.847], [1.983, 2.817, 14.895]], "Se": [[13.927, 2.664, 6.08], [9.677, 11.887, 13.004], [0.356, 0.753, 0.249], [9.89, 9.681, 4.694], [1.821, 1.39, 8.703], [3.219, 1.752, 12.765], [2.97, 2.795, 5.025], [1.484, 14.176, 3.339], [13.33, 1.208, 9.406]], "Te": [[1.419, 10.379, 5.365], [14.63, 3.546, 12.269], [6.718, 1.758, 5.879], [0.525, 7.378, 11.043], [9.239, 14.868, 10.655], [7.288, 2.992, 13.252], [10.245, 0.686, 6.813], [10.313, 9.49, 1.379], [0.219, 13.415, 11.532], [6.465, 10.477, 0.009], [13.236, 7.146, 3.756], [14.019, 13.352, 6.572], [12.141, 3.672, 0.953], [13.235, 9.392, 6.565], [7.403, 7.339, 3.21], [8.828, 12.155, 1.875], [1.128, 6.31, 6.926], [3.565, 12.703, 10.954], [7.965, 3.818, 9.141], [1.028, 10.391, 9.096], [10.062, 7.85, 10.48], [5.603, 5.576, 6.437], [7.802, 0.018, 2.361], [13.218, 11.393, 2.837], [7.257, 9.009, 7.376], [3.932, 8.664, 9.247], [8.166, 3.493, 2.651], [3.731, 13.578, 6.553], [13.263, 10.369, 13.288], [2.057, 10.747, 1.356], [8.584, 6.343, 14.272], [10.209, 11.64, 8.115], [11.799, 6.718, 14.328], [5.205, 9.887, 4.296], [4.786, 9.369, 12.979], [7.588, 11.591, 10.866], [7.279, 8.848, 11.646], [12.556, 0.562, 3.339], [5.464, 11.672, 9.131], [4.371, 2.092, 1.545], [14.598, 7.106, 14.871], [2.542, 6.901, 3.34], [2.648, 6.085, 14.643], [10.297, 0.276, 14.828], [5.55, 5.723, 14.59], [12.458, 14.775, 13.164], [10.724, 3.57, 12.275], [11.052, 5.807, 5.118], [0.748, 3.805, 2.852], [5.185, 13.749, 2.777], [12.522, 12.383, 9.724], [6.286, 14.08, 13.693], [7.647, 12.662, 5.957], [3.607, 4.704, 10.44], [5.372, 0.846, 10.109], [12.13, 5.092, 8.654]]}}, "structure_relaxed_by_dft": {"cubic_cell_side_angstrom": 15.055, "positions_angstrom": {"Ge": [[1.564, 11.092, 11.718], [8.059, 8.583, 0.916], [0.237, 9.673, 3.151], [2.296, 6.589, 9.427], [8.591, 0.68, 13.226], [1.524, 4.854, 12.53], [13.538, 9.91, 9.509], [3.394, 11.681, 3.704], [14.025, 5.716, 1.864], [3.905, 2.428, 8.958], [2.972, 8.272, 6.058], [11.027, 8.398, 6.404], [7.619, 1.104, 8.569], [13.011, 0.889, 6.902], [9.811, 8.986, 8.488], [5.382, 1.423, 14.174], [8.095, 4.178, 6.34], [14.443, 13.835, 3.765], [14.19, 2.289, 1.767], [6.862, 12.055, 3.877], [4.652, 3.194, 6.7], [12.003, 12.585, 12.535], [11.317, 11.687, 5.996]], "Sb": [[9.88, 14.078, 4.604], [12.761, 5.565, 11.536], [1.843, 13.644, 8.842], [5.648, 4.598, 2.266], [10.71, 9.566, 13.625], [9.672, 5.815, 2.243], [6.346, 7.056, 9.424], [14.605, 3.465, 8.6], [1.756, 0.641, 5.802], [10.639, 2.687, 9.868], [4.023, 8.378, 1.832], [2.285, 2.956, 15.027]], "Se": [[14.059, 2.789, 5.997], [9.763, 12.143, 13.044], [0.403, 1.159, 0.099], [9.916, 9.901, 4.967], [1.777, 1.394, 8.902], [3.282, 1.473, 13.058], [2.974, 2.898, 5.082], [1.569, 14.625, 3.298], [13.468, 1.165, 9.238]], "Te": [[1.499, 10.712, 5.347], [14.504, 3.31, 11.834], [6.685, 1.819, 5.904], [0.642, 7.168, 11.37], [9.403, 0.109, 10.82], [7.304, 2.995, 13.331], [10.415, 0.724, 6.883], [10.358, 9.754, 1.458], [0.176, 13.484, 11.584], [6.481, 10.514, 0.003], [13.333, 7.401, 3.778], [14.2, 13.631, 6.411], [12.302, 3.938, 0.92], [13.291, 9.799, 6.677], [7.388, 7.305, 3.149], [8.794, 12.385, 1.991], [1.236, 6.416, 7.083], [3.637, 12.832, 10.947], [8.094, 3.776, 9.088], [1.074, 10.478, 9.101], [10.046, 7.663, 10.63], [5.666, 5.601, 6.548], [7.773, 0.01, 2.519], [13.551, 11.695, 2.653], [7.4, 8.847, 7.496], [3.964, 8.575, 9.518], [8.219, 3.446, 2.382], [3.775, 13.851, 6.692], [13.352, 10.55, 13.454], [2.217, 10.561, 1.414], [8.84, 6.572, 14.433], [10.274, 11.635, 8.559], [11.846, 6.972, 14.482], [5.375, 10.017, 4.513], [4.837, 9.286, 13.174], [7.539, 11.442, 10.931], [7.319, 8.742, 11.806], [12.707, 0.624, 3.099], [5.51, 11.681, 9.128], [4.542, 1.888, 1.639], [14.686, 7.356, 14.999], [2.594, 6.932, 3.758], [2.862, 6.447, 0.039], [10.494, 0.369, 15.044], [5.303, 5.247, 14.557], [12.658, 14.957, 13.41], [10.541, 3.888, 12.396], [11.163, 6.038, 5.174], [0.759, 4.048, 2.831], [5.116, 13.825, 3.102], [12.867, 12.632, 9.952], [6.525, 14.186, 13.761], [7.844, 12.954, 6.144], [3.621, 4.579, 10.578], [5.505, 0.891, 10.172], [12.28, 5.184, 8.725]]}}, "run_times": ["melt and quench on a learned NEP in LAMMPS, and an anneal on PET-MAD-S 1.6, 6 runs (100 atoms): 937 to 1,016 s each on 4 vCPUs (AMD EPYC).", "r²SCAN+rVV10 relaxation in VASP, 6 runs (100 atoms): 658 to 2,277 s each on 16 vCPUs (AMD EPYC).", "r²SCAN response to a field in VASP, 4 runs (100 atoms): 2,252 to 5,198 s each on 16 vCPUs (AMD EPYC, Intel Xeon).", "r²SCAN+rVV10 force constants in VASP, 4 runs (100 atoms): 640 to 1,099 s each on 16 vCPUs (AMD EPYC, Intel Xeon).", "r²SCAN+rVV10 elastic constants in VASP, 6 runs (100 atoms): 1,075 to 2,416 s each on 16 vCPUs (AMD EPYC, Intel Xeon).", "HSE06 levels in VASP, 4 runs (100 atoms): 202 to 285 s each on 16 vCPUs (AMD EPYC, Intel Xeon).", "r²SCAN optical spectrum in VASP, 4 runs (100 atoms): 668 to 1,116 s each on 16 vCPUs (AMD EPYC, Intel Xeon)."]}